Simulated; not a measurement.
{"formula": "Rb2La2CeS6", "space_group": "C2/m", "property": "refractive index and optical absorption", "method": {"name": "r²SCAN+rVV10 by independent particles, moved to HSE06's gap, without excitons, local fields, phonons or spin–orbit coupling", "program": "dft", "known_error": "In our tests on 54 crystals with direct gaps over 1.2 eV, it missed the refractive index measured below the gap by 3% on average, while Abbe numbers were about a quarter too high, and absorption near the edge was often only half the measured."}, "notes": ["The onsets share the error of HSE06's gap. In our three tests on gaps that end in an empty f level, HSE06 without spin–orbit coupling lay 0 to 1.1 eV above the measured optical gap.", "Coordinates of k are in the reciprocal axes of the conventional cell.", "The remaining notes are on the crystal's structure and ground state.", "r²SCAN leaves the 4f electron of trivalent Ce at the Fermi level, which can make an insulator a metal. A partly filled 4f shell has several states in r²SCAN, and a calculation can end in one that is up to 0.1 eV per atom above the lowest.", "The gap in r²SCAN+rVV10 is typically 20 to 30% too narrow, by our tests."], "caution": "Some of these results are doubtful; see the notes after them.", "structure": {"cell": {"a": 7.33, "b": 12.587, "c": 8.052, "beta": 107.76}, "sites": [["Rb", "4g", 0, 0.1699, 0], ["La", "4h", 0, 0.3345, 0.5], ["Ce", "2c", 0, 0, 0.5], ["S", "4i", 0.2489, 0, 0.308], ["S", "8j", 0.2225, 0.1607, 0.6916]], "relaxed_in": "r²SCAN+rVV10", "starting_structure": "a calculated one from the Alexandria database"}, "values": {"refractive_index_at_long_wavelengths": 2.13, "electronic_permittivity": 4.54, "refractive_index_at_589_nm": 2.28, "refractive_index_at_589_nm_by_polarisation": {"perpendicular to the ab plane": 2.09, "along a": 2.36, "along b": 2.37}, "birefringence_at_long_wavelengths": 0.193, "birefringence_at_589_nm": 0.279, "abbe_number": null, "onset_of_direct_absorption_at_1_per_μm_eV": 2.69, "onset_above_band_gap_eV": 0.16, "onset_of_direct_absorption_at_10_per_μm_eV": 2.9, "direct_absorption_at_589_nm_per_μm": 0, "efficiency_of_an_ideal_solar_cell_0.5_μm_thick_by_direct_absorption_percent": 8.7}, "ground_state": {"method": "r²SCAN+rVV10", "program": "dft", "energy_above_hull_meV_per_atom": 54, "magnetic_order": "none"}, "notes_on_the_results": {"notes": ["Every transition is moved up by 1.07 eV, which makes the least direct gap 2.52 eV, as in HSE06. That is also its band gap.", "The transition across r²SCAN+rVV10's least direct gap, at the zone-boundary point k = (0, 1, 0), is forbidden or nearly so: its Kane energy 2|p|²/m is under 0.01 eV. The first transition at that point whose mean Kane energy is 1 eV or more lies 2.01 eV higher.", "Some polarisation reaches 1 per μm at 2.66 eV, and at 2.81 eV all of them do, a spread of 0.15 eV. The first polarisation lies nearly perpendicular to the bc plane and the last nearly perpendicular to the ab plane, 81° apart.", "Up to 10 eV, the mean ε₂, smoothed by 0.1 eV, has peaks of 2.4 at 3.1 eV, 4.4 at 5.1 eV and 6.2 at 7.6 eV.", "The mean index rises by 0.1995 from 656 to 486 nm, for an Abbe number of 6.4, which doesn't count, since the crystal absorbs at or near those wavelengths.", "Sunlight (AM1.5G) offers 5.9 mA/cm² above the band gap of 2.52 eV, of which a film 500 nm thick on a mirror, with no reflection at its front, absorbs 4.3. With only the radiative loss of a perfect absorber with that gap, a film's efficiency would be 8.7%.", "r²SCAN+rVV10 misplaces the f levels of La and Ce, so the transitions from or to them are unreliable.", "Spin–orbit coupling, which is left out, narrows the band gap by 0.08 eV, and may move the onsets by as much.", "The remaining notes are on the crystal's structure and ground state.", "Its Ce comes out tetravalent, with no moment, which is doubtful in a compound without N, O, F or Cl: in our tests Ce was trivalent in all 30 such compounds that had a gap and a measured structure, though most of their formulas ask for that. So the real crystal, if it exists, may have moments on Ce, and then a narrower gap or none, whatever the method's usual error."]}, "run_times": {"this_property": ["HSE06 single point with band energies (11 atoms, 45 k-points, bands at 5 k-points): 4.6 min on 16 vCPUs (Intel Xeon).", "r²SCAN+rVV10 single point with independent-particle optics (11 atoms, 48 k-points, 142 bands, k·p interpolation between the k-points): 59 s on 4 vCPUs (AMD EPYC).", "r²SCAN+rVV10 single point with independent-particle optics (11 atoms, 48 k-points, 1 k-point for the optics, 55 empty bands): 30 s on 4 vCPUs (AMD EPYC).", "Together these used 79 vCPU-minutes."]}}